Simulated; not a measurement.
{"material": "amorphous InGaZnO₄", "nominal_atomic_percent": {"Ga": 14.29, "In": 14.29, "O": 57.14, "Zn": 14.29}, "how_its_cells_were_made": "The learned potential PET-MAD-S 1.6 cooled 6 melts of about 98 atoms (starting temperature 3200 to 3600 K) at 70 to 230 K/ps, with its pressure corrected to DFT's, to 45% of their starting temperature, and then to 300 K in a few ps. VASP, in r²SCAN+rVV10 without spin, then relaxed each glass's atoms and volume at 0 K. Springs kept the hot anions from pairing. So fast a quench leaves more disorder than a real glass has, and the composition may really crystallise or unmix.", "cell": "Number 5 of 6. One cell's values scatter about the glass's.", "atoms_in_the_cell": {"Ga": 14, "In": 14, "O": 56, "Zn": 14}, "structure": {"method": "A learned potential's quench, last relaxed in r²SCAN+rVV10 by our DFT code.", "cubic_cell_side_angstrom": 10.655, "positions_angstrom": {"Ga": [[10.23, 2.43, 7.92], [4.2, 7.6, 6.13], [8.33, 10.11, 1.58], [9.25, 0.41, 4.54], [3.46, 2.25, 2.92], [2.9, 4.05, 7.8], [9.36, 8.03, 3.72], [10.02, 7.91, 8.77], [4.66, 9.98, 8.01], [9.89, 2.5, 2.36], [6.43, 7.78, 1.46], [9.81, 5.62, 0.92], [5.87, 2.62, 4.74], [6.01, 4.94, 6.76]], "In": [[1.38, 0.05, 2.71], [1.15, 9.02, 6.06], [8.96, 3.97, 4.8], [2.21, 9.22, 10.0], [3.41, 8.3, 3.02], [1.13, 5.18, 2.82], [4.98, 6.68, 9.29], [4.98, 0.12, 0.84], [4.5, 4.93, 2.03], [8.45, 4.93, 8.5], [6.45, 9.94, 4.55], [1.62, 2.84, 0.15], [5.2, 3.33, 9.81], [0.73, 5.95, 6.41]], "O": [[3.17, 2.8, 9.25], [7.8, 0.45, 5.76], [1.45, 0.58, 9.87], [5.09, 8.97, 2.01], [7.31, 3.12, 3.74], [2.41, 7.25, 6.06], [1.88, 8.96, 1.5], [1.51, 5.15, 8.2], [10.4, 2.84, 9.75], [2.72, 3.64, 1.9], [4.03, 10.22, 9.73], [5.42, 2.29, 1.03], [4.57, 3.58, 3.71], [0.89, 8.79, 8.25], [6.87, 6.12, 7.9], [7.71, 5.47, 5.47], [9.23, 3.65, 6.98], [7.12, 3.12, 9.03], [10.33, 6.85, 2.44], [5.11, 0.97, 4.48], [9.73, 6.41, 7.67], [0.48, 4.6, 4.81], [4.6, 4.83, 8.1], [2.9, 3.88, 6.0], [8.47, 8.69, 8.14], [3.02, 6.17, 3.18], [2.22, 9.53, 4.26], [6.13, 3.11, 6.46], [10.02, 9.83, 3.26], [7.73, 8.17, 4.84], [9.76, 4.32, 2.48], [6.96, 10.44, 0.36], [5.96, 6.33, 2.53], [1.21, 2.28, 7.21], [3.2, 10.52, 7.0], [7.61, 0.28, 3.11], [6.43, 7.76, 10.3], [5.08, 6.05, 5.53], [10.44, 10.55, 5.95], [9.06, 1.07, 8.4], [8.63, 1.78, 1.24], [8.48, 4.93, 10.58], [4.84, 8.16, 7.72], [2.22, 1.61, 4.17], [4.74, 8.73, 4.78], [0.68, 1.69, 1.65], [8.09, 8.29, 2.15], [10.39, 7.57, 5.26], [0.93, 4.95, 0.66], [4.9, 5.12, 0.08], [3.06, 7.32, 9.99], [9.93, 2.11, 4.19], [6.3, 0.04, 8.07], [3.36, 0.69, 1.98], [9.7, 9.79, 0.38], [10.45, 7.09, 10.35]], "Zn": [[10.17, 0.69, 10.07], [1.6, 6.11, 9.88], [8.45, 2.93, 10.43], [3.56, 5.09, 4.79], [6.95, 2.02, 2.19], [7.17, 1.71, 7.56], [2.31, 1.07, 8.24], [8.19, 7.22, 6.57], [0.03, 8.36, 1.21], [8.96, 10.24, 7.15], [1.32, 2.8, 5.35], [3.41, 0.29, 5.11], [7.13, 9.39, 9.4], [6.65, 6.54, 4.26]]}}, "density": {"method": "The volume that VASP's r²SCAN+rVV10 gave after the learned potential's quench.", "known_error": "It was 4% from the measured density (root mean square) in 45 oxide glasses and dense films.", "g_per_cm3": 6.03}, "thermal_conductivity": {"method": "Calculated by the harmonic theory of Allen and Feldman, in r²SCAN+rVV10 without spin, by our plane-wave PAW DFT code. That relaxed the cell's atoms again at its volume, to 0.003 eV/Å, and found its force constants by perturbation theory, at 500 eV and Γ. They were interpolated to 4×4×4 wavevectors, with the long-ranged forces of the Born charges. A mode's diffusivity sums its couplings to the others by the heat flux, and we gave that sum's delta function a Gaussian's standard deviation of 0.98 meV, which is four spacings of the lower half of the modes. The modes have Bose–Einstein statistics, and the structure is frozen at every temperature. Anharmonicity, the long free paths of sound waves, any electrons' heat and a film's interfaces are left out.", "known_error": "It usually reads low, and it failed its check on films. For about 55 bulk oxide glasses at room temperature, it gave a median 0.8 of the measured value, and 0.65 to 1.1 for eight in ten. About a quarter of those were measured as diffusivities, which we multiplied by our own heat capacities. For 19 oxide and nitride films the median was 0.8 too, but that range was 0.5 to 1.6, and it predicted the changes between one laboratory's films no better than assuming none. In–Zn and In–Ga–Zn oxides read 0.45 to 0.75, and no oxide of Hf or Zr could be checked. Other temperatures are nearly unchecked, and the cold values can be much lower still, as Si₃N₄'s was at 100 K.", "at_300_k_w_per_m_k": 0.815, "along_x_y_and_z_at_300_k_w_per_m_k": [0.777, 0.837, 0.831], "by_temperature_w_per_m_k": {"100 K": 0.488, "150 K": 0.624, "200 K": 0.713, "250 K": 0.773, "300 K": 0.815, "400 K": 0.865, "500 K": 0.893, "600 K": 0.909}}, "dielectric_response": {"method": "Perturbation theory in r²SCAN+rVV10 by our DFT code, on a shifted 2×2×2 mesh, with the ions' part from the harmonic modes at Γ. One soft mode can dominate that part in a cell.", "known_error": "These weren't themselves checked against measurements. In 356 oxide cells both constants were a median 2% above those of a method in VASP, whose static constant erred by about 25% against measured oxides. That one was 1.6 to 1.8 times too high for five of nine films with much La or Zr, and only 0.4 to 0.6 of the four highest measured constants, those of Nb₂O₅, SrTa₂O₆, LaLuO₃ and a bismuth borate.", "electronic_dielectric_constant": 4.2, "static_dielectric_constant": 16.2, "mean_born_charges_e": {"Ga": 2.89, "In": 3.28, "O": -2.08, "Zn": 2.15}}, "notes_on_the_results": {"remarks": ["1 of the 6 melts showed Bragg peaks at first, and ended amorphous only when cooled again, faster."]}, "run_times": ["r²SCAN+rVV10 relaxation, perturbation theory with a field and Allen–Feldman sums in our DFT code (98 atoms): 751 s on 16 vCPUs (AMD EPYC)."]}